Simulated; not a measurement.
{"formula": "GdScSb", "space_group": "P4/nmm", "property": "orbital make-up of the electronic states", "method": {"name": "r²SCAN+rVV10, with Löwdin's projections of the states", "program": "our DFT code", "known_error": "In our tests on 61 crystals, our DFT code and VASP agreed within 0.05 eV on a centre and 1 point on a share nine times in ten, but another choice of orbitals often changes a share by 10 to 60% of itself, and typically moves a centre by 0.1 eV, or by 0.3 for an early metal's d and 0.7 for a metal's p."}, "notes": ["Our DFT code projects the states on free atoms' orbitals, made orthogonal by Löwdin's method, and our own script averages over energy, so counts and shares are approximate.", "A shell's centre is the mean energy of the middle 80% of its filled states, over all its element's atoms, and its marks are the means around their 10% and 90% points. Its count includes its share of the bonds, so a formally empty shell has one too.", "r²SCAN puts Gd's filled 4f states about 3 eV too high, and its empty ones too low.", "Energies are from the Fermi level, and states are counted down to −12 eV, or −17 for Gd 5d, Sc 3d, Sb 5s and Sb 5p. A shell may have gaps between its marks, so its centre is a mean and needn't be a level. Weight in a distant band can pull a mark far out, and the centre too.", "Densities of states are of both spins, and are converged to about 5%, except beside narrow peaks and in dips. Those at the Fermi level are averaged over about 0.1 eV, so beside a steep edge they take in its tail.", "The rest of the states lies in shells that aren't named, such as most elements' outer s, or in no orbital, as between the atoms. Most metals' empty p shells aren't projected on, so their neighbours' counts and shares take in part of that weight.", "The d shells of Gd and Sc are wide enough to take in part of the neighbours' states, so their weight in the filled states and at the Fermi level can be too high.", "These states are calculated without spin–orbit coupling, which would split Gd 4f and Sb 5p.", "The remaining notes are on the crystal's structure and ground state.", "r²SCAN+rVV10 can give a metal moments that are too large, or that the real one lacks, and can choose the wrong order."], "caution": "The crystal's structure or ground state is in some doubt; see the notes after the results.", "structure": {"origin_choice": 2, "cell": {"a": 4.328, "c": 8.3}, "sites": [["Gd", "2c", 0.25, 0.25, 0.3543], ["Sc", "2a", 0.75, 0.25, 0], ["Sb", "2c", 0.25, 0.25, 0.7441]], "relaxed_in": "r²SCAN+rVV10", "starting_structure": "a calculated one from the Open Quantum Materials Database"}, "values": {"filled_shells": {"Gd 5d": {"electrons_per_atom": 2.3, "centre_eV": -2.15, "lower_mark_eV": null, "upper_mark_eV": -0.4}, "Gd 4f": {"electrons_per_atom": 7.0, "centre_eV": -5.82, "lower_mark_eV": -5.9, "upper_mark_eV": -5.8}, "Sc 3d": {"electrons_per_atom": 2.0, "centre_eV": -1.29, "lower_mark_eV": -4.4, "upper_mark_eV": -0.2}, "Sb 5s": {"electrons_per_atom": 1.5, "centre_eV": -9.99, "lower_mark_eV": -10.4, "upper_mark_eV": -9.0}, "Sb 5p": {"electrons_per_atom": 3.8, "centre_eV": -3.25, "lower_mark_eV": -4.5, "upper_mark_eV": -2.2}}, "states_at_the_fermi_level_per_eV_per_atom": 0.52, "mean_states_per_eV_per_atom_in_ranges_from_the_fermi_level": {"−1.5 to 0 eV": 0.67, "−0.3 to 0 eV": 0.67, "0 to 0.3 eV": 0.55, "0 to 1.5 eV": 2.16}, "shares_at_the_fermi_level_percent": {"Sc 3d": 54, "Gd 5d": 31, "Sb 5p": 5, "Gd 4f": 1, "the rest": 8}, "states_at_the_fermi_level_per_eV_per_atom_of_its_element": {"Gd 5d": 0.48, "Gd 4f": 0.021, "Sc 3d": 0.84, "Sb 5s": 0.006, "Sb 5p": 0.07}}, "ground_state": {"method": "r²SCAN+rVV10", "program": "our DFT code", "energy_above_hull_meV_per_atom": 0, "magnetic_order": "ferrimagnetic"}, "notes_on_the_results": {"notes": ["Part of Gd 5d lies far down, among the s bands, which pull its lower mark down to −6.6 eV, so that isn't given as a value.", "Within 1.5 eV of the Fermi level the density of states, per eV and atom and averaged over about 0.1 eV, is highest (7.48) at +1.35 eV. Within 1.5 eV of the Fermi level it is lowest (0.054) at the lower end of that range.", "The remaining notes are on the crystal's structure and ground state.", "Learned potentials relaxed some other structures of this formula and put them higher, and DFT didn't calculate them, so one may still be lower."]}, "run_times": {"this_property": ["Our DFT code, r²SCAN+rVV10 single point with density of states (12 atoms, 192 k-points, 900-point k-mesh for the density of states, spin-polarised): 86 s on 16 vCPUs (AMD EPYC)."]}}